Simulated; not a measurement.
{"formula": "Zr2Sn", "space_group": "Pnma", "property": "surface energy and work function", "of": {"face": "(2 1 0)", "termination": "Sn, with 2 Zr at 0.14 Å beneath it as cut"}, "method": {"name": "r²SCAN on a slab", "program": "dft", "known_error": "In our r²SCAN tests, work functions were 0.2 eV too low on average and up to 0.7 (37 faces of 16 crystals), and five elements' mean surface energies within 21% of measurement; compounds' are untested."}, "notes": ["The surface stress is rough: in our test on one face of a metal, it went from 0.8 to 1.9 N/m with the mesh and the thickness.", "The cut breaks 19.0 Zr–Sn (3.00 to 3.26 Å) and 17.1 Zr–Zr (3.09 to 3.79 Å) bonds per nm², for the two new faces together.", "The slab is bare and stoichiometric. A learned potential (PET-OMat) chose its cut and starting positions, from which r²SCAN relaxed it. A reconstruction may have been missed, and no other thickness was tried.", "The values leave out spin–orbit coupling."], "structure": {"cell": {"a": 5.998, "b": 4.844, "c": 9.225}, "sites": [["Zr", "4c", 0.1105, 0.25, 0.1963], ["Zr", "4c", 0.1506, 0.25, 0.5363], ["Sn", "4c", 0.1733, 0.25, 0.8662]], "relaxed_in": "r²SCAN", "starting_structure": "a calculated one from the Alexandria database", "slab": {"atoms": 48, "thickness_A": 10.2, "surface_cell": {"a": 9.22, "b": 11.39, "gamma": 90.0}}}, "values": {"surface_energy_J_per_m2": 1.5, "work_function_eV": 4.09, "tensile_surface_stress_averaged_over_directions_N_per_m": 2.2, "outer_atoms_move_out_from_slab_middle_A": {"Sn": 0.3}}, "ground_state": {"method": "r²SCAN", "program": "dft", "energy_above_hull_meV_per_atom": 35, "magnetic_order": "none"}, "run_times": {"this_property": ["The learned potential PET-OMat, first guess at the structure, which DFT may not use (12 atoms): 8 s on 4 vCPUs (AMD EPYC).", "The learned potential PET-OMat, screening and relaxations of candidate slabs, 3 runs (at most 112 atoms): from 32 s (1 face) to 4.1 min (15 faces) on 16 vCPUs (AMD EPYC), summing to 5.4 min.", "r²SCAN relaxation in a fixed cell, 4 runs (cell with vacuum, 6 steps): from 42 s (24 atoms, 56 k-points) to 88 s (24 atoms, 32 k-points) on 16 vCPUs, summing to 4.2 min.", "r²SCAN single point, 7 runs: from 13 s (12 atoms, 792 k-points) to 2.4 min (48 atoms, 30 k-points, cell with vacuum) on 16 vCPUs, summing to 6.7 min.", "Together these used 4.3 vCPU-hours.", "These runs were for 4 cuts of its faces together."]}}